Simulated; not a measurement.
{"formula": "Sc2AsTe", "space_group": "R-3m", "property": "electric field gradients and quadrupole couplings", "method": {"name": "r²SCAN", "program": "dft", "known_error": "In our tests on 74 crystals, 83 quadrupole couplings of various elements lay typically 10% from the measured ones, and within 25% four times in five, though small ones can be far off."}, "notes": ["The gradients are for atoms at rest. Vzz is the tensor's principal value of largest size. A coupling is the size of eQVzz/h, for the isotope's tabulated quadrupole moment Q (Stone, IAEA, INDC(NDS)-0833, 2021).", "Spin–orbit coupling is left out, which can move the gradients at and beside Te. In our tests it moved some heavy elements' by next to nothing, and Bi's in Bi₂Se₃ by over half."], "caution": "Some of these results are doubtful; see the notes after them.", "values": {"sites": {"Sc": {"Vzz_1e21_V_per_m2": 0.19, "asymmetry": 0.0, "isotope": "45Sc", "quadrupole_coupling_size_MHz": 0.999, "highest_NQR_line_MHz": 0.214}, "As": {"Vzz_1e21_V_per_m2": 0.28, "asymmetry": 0.0, "Vzz_axis": "along c", "isotope": "75As", "quadrupole_coupling_size_MHz": 2.11, "highest_NQR_line_MHz": 1.05}, "Te": {"Vzz_1e21_V_per_m2": 4.07, "asymmetry": 0.0}}}, "structure": {"cell": {"a": 3.982, "c": 20.041}, "sites": [["Sc", "6c", 0, 0, 0.2621], ["As", "3a", 0, 0, 0], ["Te", "3b", 0, 0, 0.5]], "relaxed_in": "r²SCAN", "starting_structure": "a calculated one from the Alexandria database"}, "ground_state": {"method": "r²SCAN", "program": "dft", "energy_above_hull_meV_per_atom": 38, "magnetic_order": "none"}, "notes_on_the_results": {"notes": ["By Löwdin's projections, As's p orbital along the axis of Vzz holds 1.41 electrons, and the two across it 1.39 each on average. These counts move charge from anions to cations, so they compare only between sites with like neighbours, and to about 0.03 electron. In our tests an imbalance of under 0.2 electron followed the gradient poorly.", "At Sc and Te, a coarser mesh of k-points may change the gradient by up to a quarter, or by 0.04 × 10²¹ V/m² where it is small.", "The remaining notes are on the crystal's structure and ground state.", "The crystal lies 38 meV per atom above another structure of this formula, one built by analogy with a form of Sc₂AsSe, in space group P6_3/mmc."]}, "run_times": {"this_property": ["r²SCAN single point with electric field gradients (4 atoms, 10,976 k-points): 18 s on 16 vCPUs (AMD EPYC).", "r²SCAN single point with electric field gradients (4 atoms, 4,624 k-points): 29 s on 4 vCPUs (AMD EPYC).", "r²SCAN single point (4 atoms, 2,704 k-points): 28 s on 4 vCPUs (AMD EPYC).", "Together these used 8.6 vCPU-minutes."]}}